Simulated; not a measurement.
{"formula": "PdTiO4", "space_group": "I4_1md", "property": "Bader charges", "method": {"name": "r²SCAN, with Bader's analysis of the density", "program": "our DFT code", "known_error": "In our tests on over 100 crystals, our DFT code's and VASP's mean charges of an element differed by 0.01 e in the median, and by about 0.3 e at most, in perchlorates, where our DFT code's match a calculation with all the electrons."}, "notes": ["Sites are numbered by element in the order of the structure's list, and are given only where an element's atoms differ by 0.05 e or more.", "A Bader charge is not an oxidation state: in a salt it's usually smaller, and in an alloy it also counts how the atoms share the space.", "Our own script averages the atoms' charges, and gives any maximum of the density on a bond between two like atoms of a non-metal or metalloid to those atoms."], "caution": "The crystal's structure or ground state is in some doubt; see the notes after the results.", "structure": {"cell": {"a": 6.477, "c": 6.044}, "sites": [["Pd", "4a", 0, 0, 0], ["Ti", "4a", 0, 0, 0.4919], ["O", "8b", 0, 0.305, 0.5038], ["O", "8b", 0, 0.306, 0.99]], "relaxed_in": "r²SCAN", "starting_structure": "a calculated one from the Alexandria database"}, "values": {"mean_charges_e": {"Pd": 1.59, "Ti": 2.38, "O": -0.99}, "charges_of_unlike_sites_e": {"O1": -1.05, "O2": -0.94}, "mean_basin_volumes_Å3": {"Pd": 10.8, "Ti": 6.8, "O": 11.4}}, "ground_state": {"method": "r²SCAN", "program": "our DFT code", "energy_above_hull_meV_per_atom": 27, "magnetic_order": "none"}, "notes_on_the_results": {"notes": ["The remaining notes are on the crystal's structure and ground state.", "In our tests on compounds of Rh, Ir, Pd, Pt or Au with oxygen or a halogen, so narrow a gap in r²SCAN was typically 45 to 65% narrower than HSE06's, which may itself be too wide."]}, "run_times": {"this_property": ["Our DFT code, r²SCAN single point with Bader charges (12 atoms, 7×7×7 k-mesh): 13 s on 4 vCPUs (AMD EPYC)."]}}